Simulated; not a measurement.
{"fragment": "cyclo[CH(SiH3)CHCHCHCH]", "formula": "SiC5H8", "face": "NiSi(010)", "about": "Part of a network of reactions for the thermal atomic layer deposition of NiSi on itself. The slab was cut from the crystal at rev-vdW-DF2's lattice (a = 5.156, b = 3.364, c = 5.600 Å), and is 6.7 Å thick, with its lowest 40% of atoms held and Ni and Si outermost. In rev-vdW-DF2 its surface energy is 16% above that of the lowest face that was tried, (111), at chemical potentials midway between those of the film's equilibria with its two neighbouring solids. In rev-vdW-DF2's tests of this slab with Cl, CO and an adatom, a finer k-mesh than the energies' moved an energy of adsorption by up to 0.01 eV (0.9%), a wider cell (where the site was the same) by 0.05 eV (3.9%), and more held layers by 0.03 eV (2.3%), where the percentages are of those energies' mean size. Large adsorbates in the wide cell also shift the top atoms sideways, by up to 0.5 Å, which those tests don't cover. ", "method": "Plane-wave PAW DFT. rev-vdW-DF2 made the structures and vibrations, from starts that learned potentials proposed, and r²SCAN+rVV10, optB88-vdW and RPBE are single points on those structures. optB88-vdW is close kin to rev-vdW-DF2, so their agreement shows little, and RPBE has no dispersion, so it binds large fragments too weakly. A star marks what is adsorbed. Each fragment is alone in its cell on a clean face, where a film that grows is crowded and rough. Energies are electronic, with no zero-point energy unless they say so. The slab is Ni40Si40, with its lowest 32 atoms held, in a cell of 1.16 nm² by 22.5 Å, with a dipole correction. Its k-mesh is 2×2 shifted for structures and 3×3 shifted for energies, which are extrapolated from a Gaussian smearing of 0.2 eV. Each energy had a search for lower electronic states. rev-vdW-DF2's also tested for a magnet, and the other methods have spin only where it found one. Free molecules and solids were relaxed in rev-vdW-DF2 too, in cells and meshes of their own, and each method has one cutoff for them and the slab. Atoms count as bonded within 1.22 times the sum of their covalent radii plus 0.1 Å, and hollows of different stacking aren't told apart. Wavenumbers are with the slab held still, so by the reduced mass the stretch of a bond to one of its atoms is too low, by up to about half where that atom is much the lighter.", "search": "The learned potential PET-MAD relaxed 112 starts, which were made by bringing the free molecule down onto the face, and as that could put its centre on the slab, 72 more that were docked. It then tried 96 changes to the lowest. Another learned potential relaxed 144 more starts. DFT relaxed 3 of the proposed structures.", "known_errors": ["Against 9 binding energies of H, O and small molecules on Ru, Rh and Ir, derived from measurements, the mean absolute error was 0.33 eV (29% of the mean size) in rev-vdW-DF2, 0.49 (43%) in r²SCAN+rVV10, 0.33 (29%) in optB88-vdW and 0.29 (25%) in RPBE. In rev-vdW-DF2, all of them were too strong. RPBE's error is mostly that of NH₃ and two alkanes, which it binds too weakly or not at all. In rev-vdW-DF2, 7 differences between them of over 0.2 eV (0.61 on average) were 25% off, and 100% had the right sign. So rev-vdW-DF2 missed our pass mark (0.2 eV and 25%, with differences under 50% off and 85% right in sign). Trends between faces are barely tested. No measured case had a halogen, a precursor or a large ligand, or was on Mo or a compound.", "A random 75 early fragments were searched again, about three times as hard and from another seed. In rev-vdW-DF2 that found a state over 0.1 eV lower (3% of a mean formation energy) in 6 of them, by at most 0.8 eV. The larger ones among them had had about 50 to 65 starts on PET-MAD, where later ones have 112."], "first_starts_that_became_something_else_on_PET-MAD": {"cyclo[CH(SiH2)CHCHCHCH]* + H*": 1}, "adsorption_energy_eV": {"reaction": "cyclo[CH(SiH3)CHCHCHCH](g) → cyclo[CH(SiH3)CHCHCHCH]*", "rev-vdW-DF2": -2.68, "r²SCAN+rVV10": -3.19, "optB88-vdW": -2.46, "RPBE": -1.03, "range": "2.16 eV, 92% of their mean size (0.73 eV without RPBE)", "signs": "agree"}, "formation_energy_eV": {"reaction": "SiH4(g) + 5 CH4(g) → cyclo[CH(SiH3)CHCHCHCH]* + 8 H2(g)", "rev-vdW-DF2": 3.31, "r²SCAN+rVV10": 3.57, "optB88-vdW": 3.5, "RPBE": 5.64, "range": "2.33 eV, 58% of their mean size (0.26 eV without RPBE)", "signs": "agree"}, "desorption": {"about": "Whole, by detailed balance with an ideal gas, assuming that every collision sticks with no barrier, on 15 sites a nm². It may react sooner. The adsorbate's atoms vibrate harmonically on a rigid slab, with imaginary modes and those under 50 cm⁻¹ raised to that, which understates the entropy of what is loosely bound.", "°C": [200, 300, 400], "rev-vdW-DF2_zero_point_change_on_adsorbing_eV": -0.0, "free_energy_of_adsorption_at_10_Pa_eV": {"rev-vdW-DF2": [-1.14, -0.81, -0.49], "r²SCAN+rVV10": [-1.65, -1.32, -1.0], "optB88-vdW": [-0.92, -0.59, -0.27], "RPBE": [0.51, 0.83, 1.16]}, "log10_rate_constant_per_s": {"rev-vdW-DF2": [-8.3, -3.3, 0.2], "r²SCAN+rVV10": [-13.7, -7.7, -3.6], "optB88-vdW": [-5.9, -1.3, 1.9], "RPBE": [9.3, 11.2, 12.5], "range": [23.0, 18.9, 16.1], "range_without_RPBE": [7.8, 6.4, 5.5]}}, "in_rev-vdW-DF2": {"bonded": "Si to 2 Ni; H to 1 Ni (×2); C to 1 Si (×2); C to 1 Ni (×2)", "bonds_to_the_slab_Å": {"Si1–Ni(s)": [2.31, 2.34], "H2–Ni(s)": [1.58], "H4–Ni(s)": [1.6], "C7–Si(s)": [1.93], "C9–Ni(s)": [2.15], "C11–Ni(s)": [2.25], "C13–Si(s)": [1.96]}, "own_bonds_Å": {"Si1–H2": 1.69, "Si1–H3": 1.5, "Si1–H4": 1.72, "Si1–C5": 1.91, "C5–C7": 1.55, "C7–C9": 1.53, "C9–C11": 1.39, "C5–C13": 1.55, "C11–C13": 1.51}, "bader_charge_e": -1.24, "bader_charges_e": {"Si1": 2.18, "C5": -0.62, "C7": -0.59, "C9": -0.14, "C11": -0.11, "C13": -0.58}, "work_function_eV": {"clean": 5.01, "with_it": 4.32}, "d_band_centre_of_the_bonded_atoms_when_clean_eV": -1.77, "largest_move_of_a_slab_atom_Å": 0.22, "wavenumbers_cm-1": "150 165 191 264 283 296 379 397 423 452 505 596 635 672 713 726 736 798 839 896 906 927 989 1012 1030 1035 1059 1149 1150 1162 1210 1221 1264 1411 1515 1562 2127 2858 2950 2992 3086 3106", "poses_and_their_eV_above_it_on_the_structures_mesh": [["Si to 2 Ni; H to 1 Ni (×2); C to 1 Si (×2); C to 1 Ni (×2)", 0.0], ["Si to 2 Ni and 1 Si; H to 1 Ni (×2); C to 1 Si (×2)", 0.23], ["Si to 2 Ni; H to 1 Ni (×2); C to 1 Si (×2); C to 1 Ni (×2)", 0.27]], "structure_Å": "Si1 0.00 0.00 1.96; H2 -0.24 -1.64 1.61; H3 0.76 -0.29 3.21; H4 0.86 1.47 1.69; C5 -1.78 0.54 2.39; H6 -1.83 0.58 3.50; C7 -2.96 -0.35 1.93; H8 -3.05 -1.30 2.48; C9 -4.15 0.59 2.07; H10 -5.11 0.29 2.49; C11 -3.69 1.91 1.94; H12 -4.27 2.79 2.23; C13 -2.18 1.93 1.85; H14 -1.75 2.76 2.44; Ni(s) 0.21 -1.41 0.11; Ni(s) 0.77 1.16 0.12; Si(s) -3.31 -0.56 0.04; Ni(s) -4.82 1.22 0.12; Si(s) -1.43 2.14 0.06"}, "run_times": ["a search for a fragment's poses with the learned potential PET-MAD (94 atoms): 1,036 s on 16 vCPUs (Intel Xeon).", "relaxations with a learned potential, and not DFT (94 atoms): 43 s on one shared H100.", "rev-vdW-DF2 relaxation of a slab, 4 runs (80 to 94 atoms): 40 to 82 s each on 16 vCPUs (AMD EPYC, Intel Xeon).", "rev-vdW-DF2 single point on a slab, with a search for lower electronic states, 3 runs (80 to 94 atoms): 25 to 288 s each on 16 vCPUs (AMD EPYC, Intel Xeon).", "r²SCAN+rVV10 single point on a slab, with a search for lower electronic states, 2 runs (80 to 94 atoms): 243 to 482 s each on 16 vCPUs (Intel Xeon).", "optB88-vdW single point on a slab, with a search for lower electronic states, 2 runs (80 to 94 atoms): 45 to 48 s each on 16 vCPUs (AMD EPYC, Intel Xeon).", "RPBE single point on a slab, with a search for lower electronic states, 2 runs (80 to 94 atoms): 28 to 55 s each on 16 vCPUs (AMD EPYC).", "rev-vdW-DF2 force constants of an adsorbate by finite differences in the DFT code, 3 runs (94 atoms): 461 to 733 s each on 16 vCPUs (AMD EPYC, Intel Xeon)."]}